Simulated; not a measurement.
{"formula": "La12Fe6Sn", "space_group": "Im-3", "property": "electric field gradients and quadrupole couplings", "method": {"name": "r²SCAN", "program": "dft", "known_error": "In our tests on 74 crystals, none a known magnet or with a U, 83 quadrupole couplings lay typically 10% from the measured ones, but small ones can be far off, and in four salts with nearly degenerate d orbitals Fe's Mössbauer splittings were mostly 1.6 to 3 times too large."}, "notes": ["The gradients are for atoms at rest. Vzz is the tensor's principal value of largest size. A coupling is the size of eQVzz/h, for the isotope's tabulated quadrupole moment Q (Stone, IAEA, INDC(NDS)-0833, 2021).", "Spin–orbit coupling is left out, which can move the gradients at and beside Sn. In our tests it moved some heavy elements' by next to nothing, and Bi's in Bi₂Se₃ by over half.", "The remaining notes are on the crystal's structure and ground state.", "r²SCAN puts the magnetic metals Cr, Fe and Co too low in energy beside many of their compounds, so one that has been made can seem unstable, most of all where that element is among its competing phases.", "A non-collinear magnetic order, of which none was calculated, may be lower.", "r²SCAN can give a metal moments that are too large, or that the real one lacks, and can choose the wrong order."], "caution": "Some of these results are doubtful; see the notes after them.", "structure": {"cell": {"a": 10.318}, "sites": [["La", "24g", 0, 0.1952, 0.3002], ["Fe", "12e", 0.1071, 0, 0.5], ["Sn", "2a", 0, 0, 0]], "relaxed_in": "r²SCAN", "starting_structure": "a guess, made by putting other elements into a known structure and scaling its cell"}, "values": {"sites": {"La": {"Vzz_1e21_V_per_m2": -9.59, "asymmetry": 0.68, "isotope": "139La", "quadrupole_coupling_size_MHz": 47.8, "highest_NQR_line_MHz": 9.73}, "Fe": {"Vzz_1e21_V_per_m2": -2.98, "asymmetry": 0.61}, "Sn": {"Vzz_1e21_V_per_m2": 1.81, "asymmetry": 0.63}}}, "ground_state": {"method": "r²SCAN", "program": "dft", "energy_above_hull_meV_per_atom": 153, "magnetic_order": "antiferromagnetic"}, "notes_on_the_results": {"notes": ["At Fe and Sn, a coarser mesh of k-points may change the gradient by up to a quarter, or by 0.04 × 10²¹ V/m² where it is small.", "The gradients are those of the magnetic state, whose order, uneven filling of the orbitals or slight distortion can give a site a gradient or an asymmetry that the structure's symmetry forbids. Where it makes a site's atoms differ, the largest is given. Vzz runs from −9.59 to −7.21 at La and from −2.98 to +2.30 at Fe. An NQR line leaves out the hyperfine field of that order, which would split it.", "The remaining notes are on the crystal's structure and ground state.", "In its magnetic order, a distortion strains the crystal by up to 0.9% and shifts atoms by up to 0.03 Å, which is averaged out in the structure that is given."]}, "run_times": {"this_property": ["r²SCAN single point with electric field gradients, 2 runs (38 atoms, spin-polarised): 2.1 min (54 k-points) and 12 min (96 k-points) on 16 vCPUs."]}}